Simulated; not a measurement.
{"formula": "Sr2Ca3Mg4", "space_group": "P-3m1", "property": "relaxed structure and formation energy", "method": {"name": "r²SCAN", "program": "dft", "known_error": "On alloys and other crystals with few anions or none in our tests, it missed measured formation enthalpies by 0.05 eV per atom and volumes by 1.5% on average. Its competing phases and elements may have used any of our builds. Put on one zero, their energies agreed within 0.13 meV per atom in nine of ten, but about one magnetic run in fifty ended in another state."}, "notes": ["A learned potential took the relaxation's first steps, and DFT finished it. No distortion of lower symmetry was looked for, except any that an order of spins or orbitals brings, so the crystal may be unstable against one.", "The hull is built from a list of measured and predicted phases of these elements, in the same method. Most of those were relaxed by a learned potential and then loosely by DFT, which in a few left the potential's cell as it was.", "The states at the Fermi level are averaged over about 0.1 eV.", "A label such as Ca1 counts that element's sites, in the structure's order.", "The formation energy is relative to fcc Sr (ferromagnetic in r²SCAN, unlike the real metal; the moments lower that metal by about 8 meV per Sr atom), fcc Ca and hcp Mg.", "Our list of phases has no other structure of this formula, so none was compared."], "values": {"formation_energy_eV_per_atom": -0.028, "energy_above_hull_meV_per_atom": 63, "cohesive_energy_eV_per_atom": 1.88, "band_gap_eV": 0.0, "states_at_fermi_level_per_eV_per_atom": 0.91, "unenhanced_sommerfeld_coefficient_mJ_per_K2_per_mol_of_atoms": 2.14, "density_g_per_cm3": 2.05, "volume_Å3_per_atom": 35.37, "magnetic_order": "none", "dimensions_of_bonding": 3, "is_polar": false, "nearest_neighbours_Å": {"Mg–Mg": 3.15, "Sr–Mg": 3.41, "Ca–Mg": 3.45}, "neighbours": {"Sr": "7 Mg (1 at 3.41, 3 at 3.58 and 3 at 3.69 Å) and 7 Ca (1 at 3.93, 3 at 4.05 and 3 at 4.08 Å)", "Ca1": "8 Mg (6 at 3.55 and 2 at 3.82 Å) and 6 Sr at 4.08 Å", "Ca2": "4 Mg at 3.45 Å, 3 Ca at 3.77 Å and 4 Sr (1 at 3.93 and 3 at 4.05 Å)", "Mg1": "1 Mg at 3.15 Å, 4 Ca (3 at 3.45 and 1 at 3.82 Å) and 3 Sr at 3.69 Å", "Mg2": "4 Sr (1 at 3.41 and 3 at 3.58 Å) and 4 Ca (1 at 3.45 and 3 at 3.55 Å)"}, "lowest_mixture_of_other_formulas": [{"formula": "CaMg2", "space_group": "P6_3/mmc", "share_of_atoms": 0.667, "formation_energy_eV_per_atom": -0.131, "structure_is_from": "the Materials Project"}, {"formula": "Sr2Ca", "space_group": "P-3m1", "share_of_atoms": 0.333, "formation_energy_eV_per_atom": -0.01, "structure_is_from": "our own calculations"}], "energy_above_that_mixture_meV_per_atom": 63}, "structure": {"cell": {"a": 5.837, "c": 10.79}, "sites": [["Sr", "2d", "1/3", "2/3", 0.214], ["Ca", "1a", 0, 0, 0], ["Ca", "2d", "1/3", "2/3", 0.5779], ["Mg", "2c", 0, 0, 0.3542], ["Mg", "2d", "1/3", "2/3", 0.8976]], "relaxed_in": "r²SCAN", "before_relaxation": {"source": "a calculated one from the Alexandria database", "space_group": "P-3m1", "cell": {"a": 5.827, "c": 10.73}, "sites": [["Sr", "2d", "1/3", "2/3", 0.2148], ["Ca", "1a", 0, 0, 0], ["Ca", "2d", "1/3", "2/3", 0.5775], ["Mg", "2c", 0, 0, 0.3532], ["Mg", "2d", "1/3", "2/3", 0.8965]]}}, "notes_on_the_results": {"notes": ["The relaxation ended with a net 0.12 μB in its cell of 9 atoms, which counts as only a trace, so the final run had no spin."]}, "run_times": {"relaxation_and_ground_state": ["The learned potential PET-MAD, first guess at the structure, which DFT may not use (9 atoms): 15 s on 4 vCPUs (AMD EPYC).", "r²SCAN single point, 3 runs (9 atoms): from 11 s (36 k-points, spin-polarised) to 19 s (144 k-points, spin-polarised, light settings) on 4 vCPUs (AMD EPYC), summing to 42 s.", "r²SCAN relaxation, 3 runs (9 atoms): from 10 s (375 k-points, 3 steps) to 24 s (196 k-points, spin-polarised, 5 steps) on 16 vCPUs (AMD EPYC), summing to 58 s.", "r²SCAN single point with band energies (9 atoms, 196 k-points, bands at 110 k-points): 10 s on 16 vCPUs (AMD EPYC).", "Together these used 22 vCPU-minutes."]}}